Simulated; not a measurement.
{"formula": "Ca12AuZn6", "space_group": "Im-3", "property": "magnetic ground state among collinear orders", "method": {"name": "r²SCAN", "program": "dft", "known_error": "On metals with no moment on V to Ni or in an f shell in our tests, it told rightly whether a magnet has a net moment or is an antiferromagnet in 4 of 7, gave moments to 7 of 18 that have no magnetic order, and made weak magnets' moments several times too large. Its competing phases and elements may have used any of our builds. Put on one zero, their energies agreed within 0.13 meV per atom in nine of ten, but about one magnetic run in fifty ended in another state."}, "notes": ["The moments are spins alone, and a site's is that within a sphere whose radius is about 0.4 of its atom's shortest bond.", "The values with spin–orbit coupling rest on a further run, with no atom moved and the spins started along c. All the others leave it out."], "caution": "Some of these results are doubtful; see the notes after them.", "values": {"magnetic_order": "ferromagnetic", "kind_of_order_is_decided_in_this_method": false, "net_moment_μB_per_formula_unit": 0.62, "magnetisation_T": 0.013, "site_moments_μB": {"Au": 0.11}, "spin_polarisation_at_fermi_level_percent": -18, "with_spin_orbit": {"net_spin_moment_μB_per_formula_unit": 0.18}, "without_it_on_the_same_k_points": {"net_spin_moment_μB_per_formula_unit": 0.27}, "list_of_orders": [{"order": "parallel spins", "energy_meV_per_magnetic_atom": 0}, {"order": "no moments", "energy_meV_per_magnetic_atom": 17.4}]}, "structure": {"cell": {"a": 10.394}, "sites": [["Ca", "24g", 0, 0.183, 0.2904], ["Au", "2a", 0, 0, 0], ["Zn", "12e", 0.1212, 0, 0.5]], "relaxed_in": "r²SCAN", "starting_structure": "a calculated one from the Alexandria database"}, "ground_state": {"method": "r²SCAN", "program": "dft", "energy_above_hull_meV_per_atom": 72}, "notes_on_the_results": {"notes": ["By their coarse meshes of k-points, the list's energies can be several meV off.", "The polarisation is averaged over about 0.1 eV, and is negative since it favours the minority spin.", "The magnetic order is undecided, since no order with opposed spins was tried. The values are for parallel spins. DFT often gives a metal weak moments that the real one lacks, so this one's may not be real.", "This is the lowest state found from two collinear starts. The list's distances and energies, per Au, are from rougher runs with fewer k-points, on the structure relaxed from parallel spins. With the two compared states relaxed and with the full k-points, the best other state lies 44 meV per Au higher. Most of the moment lies outside the spheres of the atoms that count as magnetic, so these energies aren't couplings between those atoms' spins.", "Its states at the Fermi level have no value with spin–orbit coupling, since the ground state and the further runs with it and without it don't all have the same net moment, which may or may not be the coupling's doing."]}}